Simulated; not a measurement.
{"formula": "La4Ni2Zn3", "space_group": "C2/m", "property": "Bader charges", "method": {"name": "r²SCAN, with Bader's analysis of the density", "program": "our DFT code", "known_error": "In our tests on over 100 crystals, our DFT code's and VASP's mean charges of an element differed by 0.01 e in the median, and by about 0.3 e at most, in perchlorates, where our DFT code's match a calculation with all the electrons."}, "notes": ["Sites are numbered by element in the order of the structure's list, and are given only where an element's atoms differ by 0.05 e or more.", "A Bader charge is not an oxidation state: in a salt it's usually smaller, and in an alloy it also counts how the atoms share the space.", "Our own script averages the atoms' charges, and gives any maximum of the density on a bond between two like atoms of a non-metal or metalloid to those atoms.", "Electrons between the atoms, as in an electride, count as an atom's unless the density has a maximum there."], "caution": "The crystal's structure or ground state is in some doubt; see the notes after the results.", "values": {"mean_charges_e": {"La": 0.94, "Ni": -1.0, "Zn": -0.59}, "charges_of_unlike_sites_e": {"La1": 0.91, "La2": 0.98, "Zn1": -0.48, "Zn2": -0.64}, "mean_basin_volumes_Å3": {"La": 26.8, "Ni": 19.0, "Zn": 20.9}}, "structure": {"cell": {"a": 14.795, "b": 4.368, "c": 6.747, "beta": 107.75}, "sites": [["La", "4i", 0.2315, 0, 0.1939], ["La", "4i", 0.4257, 0, 0.6473], ["Ni", "4i", 0.3926, 0, 0.0681], ["Zn", "2a", 0, 0, 0], ["Zn", "4i", 0.0897, 0, 0.7205]], "relaxed_in": "r²SCAN", "starting_structure": "a calculated one from the Alexandria database"}, "ground_state": {"method": "r²SCAN", "program": "our DFT code", "energy_above_hull_meV_per_atom": 39, "magnetic_order": "none"}, "notes_on_the_results": {"notes": ["The remaining notes are on the crystal's structure and ground state.", "Another structure of this formula, one built by analogy with a form of Nd₄Ni₂Zn₃, in space group P2/m, lies 37 meV per atom below the crystal."]}, "run_times": {"this_property": ["Our DFT code, r²SCAN single point with Bader charges (9 atoms, 432 k-points): 14 s on 16 vCPUs (AMD EPYC)."]}}